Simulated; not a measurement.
{"formula": "YScRhIr", "space_group": "F-43m", "property": "Bader charges", "method": {"name": "r²SCAN, with Bader's analysis of the density", "program": "our DFT code", "known_error": "In our tests on over 100 crystals, our DFT code's and VASP's mean charges of an element differed by 0.01 e in the median, and by about 0.3 e at most, in perchlorates, where our DFT code's match a calculation with all the electrons."}, "notes": ["A Bader charge is not an oxidation state: in a salt it's usually smaller, and in an alloy it also counts how the atoms share the space.", "Our own script averages the atoms' charges, and gives any maximum of the density on a bond between two like atoms of a non-metal or metalloid to those atoms.", "Electrons between the atoms, as in an electride, count as an atom's unless the density has a maximum there.", "The values leave out spin–orbit coupling."], "structure": {"cell": {"a": 6.635}, "sites": [["Y", "4a", 0, 0, 0], ["Sc", "4b", 0.5, 0.5, 0.5], ["Rh", "4c", 0.25, 0.25, 0.25], ["Ir", "4d", 0.75, 0.75, 0.75]], "relaxed_in": "r²SCAN", "starting_structure": "a calculated one from the Alexandria database"}, "values": {"mean_charges_e": {"Y": 1.64, "Sc": 1.61, "Rh": -1.31, "Ir": -1.94}, "mean_basin_volumes_Å3": {"Y": 13.3, "Sc": 10.4, "Rh": 22.6, "Ir": 26.7}}, "ground_state": {"method": "r²SCAN", "program": "our DFT code", "energy_above_hull_meV_per_atom": 49, "magnetic_order": "none"}, "run_times": {"this_property": ["Our DFT code, r²SCAN single point with Bader charges (4 atoms, 14×14×14 k-mesh): 9 s on 4 vCPUs (AMD EPYC)."]}}